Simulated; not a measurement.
{"formula": "PdAuAl", "space_group": "P-1", "property": "Bader charges", "method": {"name": "r²SCAN, with Bader's analysis of the density", "program": "our DFT code", "known_error": "In our tests on over 100 crystals, our DFT code's and VASP's mean charges of an element differed by 0.01 e in the median, and by about 0.3 e at most, in perchlorates, where our DFT code's match a calculation with all the electrons."}, "notes": ["A Bader charge is not an oxidation state: in a salt it's usually smaller, and in an alloy it also counts how the atoms share the space.", "Our own script averages the atoms' charges, and gives any maximum of the density on a bond between two like atoms of a non-metal or metalloid to those atoms.", "Electrons between the atoms, as in an electride, count as an atom's unless the density has a maximum there.", "The values leave out spin–orbit coupling."], "structure": {"cell": {"a": 4.391, "b": 4.965, "c": 5.177, "alpha": 102.17, "beta": 114.12, "gamma": 104.9}, "sites": [["Pd", "2i", 0.2099, 0.2358, 0.2852], ["Au", "2i", 0.4787, 0.7728, 0.1156], ["Al", "2i", 0.1046, 0.7277, 0.3902]], "relaxed_in": "r²SCAN", "starting_structure": "a calculated one from the Alexandria database"}, "values": {"mean_charges_e": {"Pd": -0.89, "Au": -1.02, "Al": 1.91}, "mean_basin_volumes_Å3": {"Pd": 18.9, "Au": 21.1, "Al": 6.5}}, "ground_state": {"method": "r²SCAN", "program": "our DFT code", "energy_above_hull_meV_per_atom": 69, "magnetic_order": "none"}, "notes_on_the_results": {"notes": ["The remaining notes are on the crystal's structure and ground state.", "The crystal lies 69 meV per atom above another structure of this formula, one built by analogy with a form of PdAuGa, in space group P-62m."]}, "run_times": {"this_property": ["Our DFT code, r²SCAN single point with Bader charges (6 atoms, 990 k-points): 21 s on 16 vCPUs (Intel Xeon)."]}}